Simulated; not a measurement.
{"formula": "Ca3Ga3NbSi2O14", "space_group": "P321", "property": "dielectric response", "method": {"name": "r²SCAN perturbation theory, at 0 K", "program": "dft", "known_error": "In our tests against measurements, in r²SCAN, electronic permittivities under 5, in transition metals' compounds, were typically 10% off (4 crystals), and static ones from 20 to 40 were 16% off (20, mostly measured at room temperature)."}, "notes": ["The indices and the reflectance, at normal incidence, hold well below the gap and above the vibrations, and the polarisability is by Clausius and Mossotti's relation. A single permittivity is a mean over directions, and the single index and the reflectance follow from the mean electronic permittivity. The principal indices are listed lowest first, and the birefringence is their spread.", "Tensors have x along a and y in the plane of a and b, and a Born tensor is that of the atom at its site's listed position, with a row for each direction of the field. An element's sites are numbered in the structure's order.", "The listed frequencies are harmonic, at Γ and transverse, with each degenerate set given once. Stability away from Γ wasn't calculated.", "The static permittivity is for a cell that keeps its shape, so it leaves out any part from a piezoelectric strain.", "The remaining notes are on the crystal's structure and ground state.", "In a wide-gap oxide of Ti, V, Nb, Ta, Mo or W, the gap in r²SCAN is typically 0 to 15% below the measured edge of absorption, by our tests."], "values": {"static_permittivity": 25.0, "electronic_permittivity": 3.36, "ionic_permittivity": 21.6, "refractive_index": 1.83, "principal_refractive_indices": [1.803, 1.803, 1.889], "birefringence": 0.086, "reflectance_below_the_gap": 0.086, "electronic_polarisability_Å3_per_formula_unit": 29.7, "static_permittivity_tensor": [[20.4, 0, 0], [0, 20.4, 0], [0, 0, 34.1]], "electronic_permittivity_tensor": [[3.25, 0, 0], [0, 3.25, 0], [0, 0, 3.57]], "born_charges_e": [{"site": "Ca", "mean": 2.49, "tensor": [[2.87, 0, 0], [0, 2.29, -0.07], [0, -0.16, 2.3]]}, {"site": "Ga", "mean": 3.0, "tensor": [[3.31, 0, 0], [0, 2.35, 0.39], [0, -0.33, 3.33]]}, {"site": "Nb", "mean": 5.82, "tensor": [[5.03, 0, 0], [0, 5.03, 0], [0, 0, 7.41]]}, {"site": "Si", "mean": 3.12, "tensor": [[3.2, 0.1, 0], [-0.1, 3.2, 0], [0, 0, 2.97]]}, {"site": "O1", "mean": -1.82, "tensor": [[-1.66, 0.03, 0], [-0.03, -1.66, 0], [0, 0, -2.14]]}, {"site": "O2", "mean": -2.19, "tensor": [[-1.5, 0.05, 0.29], [0.09, -2.43, 0.8], [0.23, 0.93, -2.65]]}, {"site": "O3", "mean": -1.95, "tensor": [[-2.61, 0.26, -0.08], [0.29, -1.58, -0.15], [-0.11, -0.15, -1.68]]}], "infrared_active_frequencies_cm-1": [49, 73, 110, 113, 138, 148, 158, 170, 177, 208, 230, 232, 249, 275, 304, 311, 312, 332, 334, 446, 460, 482, 520, 539, 567, 594, 613, 627, 636, 688, 871, 883, 927, 995], "permittivity_that_each_adds": [6.83, 7.21, 0.76, 0.03, 1.06, 0.69, 0.11, 0.21, 0.02, 0.25, 1.36, 0.08, 0.12, 0.21, 0.03, 0.03, 0.01, 0.48, 0.11, 0.53, 0.01, 0.03, 0.12, 0.33, 0.01, 0.48, 0.0, 0.0, 0.19, 0.01, 0.18, 0.01, 0.06, 0.07], "other_optical_frequencies_cm-1": [156, 200, 239, 270, 366, 580, 622, 780, 885, 997], "highest_polar_longitudinal_frequency_cm-1": 1037}, "measured": ["Measured: static permittivity 17.5 (langasite type, single crystal, along a, 298 K)."], "structure": {"cell": {"a": 8.097, "c": 4.98}, "sites": [["Ca", "3e", 0.4236, 0, 0], ["Ga", "3f", 0.7455, 0, 0.5], ["Nb", "1a", 0, 0, 0], ["Si", "2d", "1/3", "2/3", 0.4488], ["O", "2d", "1/3", "2/3", 0.7695], ["O", "6g", 0.0833, 0.225, 0.763], ["O", "6g", 0.1553, 0.6792, 0.3097]], "relaxed_in": "r²SCAN", "starting_structure": "a calculated one from the Materials Project"}, "ground_state": {"method": "r²SCAN", "program": "dft", "energy_above_hull_meV_per_atom": 10, "magnetic_order": "none"}, "notes_on_the_results": {"notes": ["Of the 21.6 that the ions add to the mean permittivity, 7.21 comes from the vibration at 73 cm⁻¹ (kinetic energy 75% Ca and 20% O) and 6.83 from that at 49 cm⁻¹ (76% O and 18% Ca). The polar vibrations' mean frequency, weighted by what each adds and taken over inverse squares, is 70 cm⁻¹.", "The lowest optical vibration's kinetic energy is 76% O and 18% Ca, and the highest one's 57% O and 43% Si."]}, "run_times": {"this_property": ["r²SCAN DFPT Γ-point phonons, permittivity and Born charges with their ground state (23 atoms, 36 k-points, further k-points of its own for the field's response): 6.0 min on 4 vCPUs (Intel Xeon Platinum 8488C)."]}}